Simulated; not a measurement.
{"formula": "C13H13N3OS", "space_group": "P2_1", "property": "effective masses", "method": {"name": "r²SCAN+rVV10 without spin–orbit coupling or phonons, as the bare bands' conductivity masses, averaged over each edge's carriers at 300 K", "program": "The DFT code and BoltzTraP2 26.3.1"}, "notes": ["A carrier's mass is the harmonic mean over directions.", "The distance to the next band is the least at one k-point, among the states within 0.1 eV of the edge.", "A density-of-states mass gives the effective density of states at 300 K, and can lie under the conductivity mass where a band isn't parabolic.", "Values are capped at 50 mₑ. A heavier mass is only rough, and the interpolation's noise can make it far too light.", "The remaining notes are on the crystal's structure and ground state.", "In a crystal of molecules, the gap in r²SCAN+rVV10 was typically 35 to 45% narrower than by G₀W₀ in our tests."], "values": {"electron_mass_mₑ": 3.3, "electron_masses_by_direction_mₑ": {"along [101]": 2.7, "along b": 3.3, "at 18° from [10−1]": 4.0}, "electron_density_of_states_mass_mₑ": 2.5, "effective_density_of_conduction_states_at_300_K_per_cm3": 9.8e+19, "conduction_bottom_at": "Γ", "distance_to_the_next_conduction_band_eV": 0.08, "hole_mass_mₑ": 28, "hole_masses_by_direction_mₑ": {"along b": 15, "normal to the bc plane": 28, "along c": "over 50"}, "hole_density_of_states_mass_mₑ": 20, "effective_density_of_valence_states_at_300_K_per_cm3": 2.2e+21, "valence_top_at": "Γ", "distance_to_the_next_valence_band_eV": 0.0}, "structure": {"cell": {"a": 9.031, "b": 5.103, "c": 12.437, "beta": 91.88}, "sites": [["C", "2a", 0.0224, 0, 0.178], ["C", "2a", 0.0079, 0.4744, 0.7151], ["C", "2a", 0.048, 0.3314, 0.8971], ["C", "2a", 0.1063, 0.2799, 0.6796], ["C", "2a", 0.1346, 0.2521, 0.5691], ["C", "2a", 0.146, 0.1421, 0.8654], ["C", "2a", 0.1782, 0.1087, 0.7557], ["C", "2a", 0.2307, 0.0658, 0.5338], ["C", "2a", 0.266, 0.4737, 0.3147], ["C", "2a", 0.2791, 0.9139, 0.718], ["C", "2a", 0.3039, 0.8978, 0.6075], ["C", "2a", 0.3514, 0.7381, 0.7927], ["C", "2a", 0.4017, 0.7107, 0.1781], ["H", "2a", 0.042, 0.1047, 0.3446], ["H", "2a", 0.0253, 0.3516, 0.9817], ["H", "2a", 0.0993, 0.1481, 0.1514], ["H", "2a", 0.0777, 0.3825, 0.5125], ["H", "2a", 0.1558, 0.5112, 0.2793], ["H", "2a", 0.198, 0.0188, 0.9267], ["H", "2a", 0.2534, 0.0421, 0.4494], ["H", "2a", 0.2635, 0.4839, 0.4019], ["H", "2a", 0.3013, 0.2784, 0.2899], ["H", "2a", 0.3306, 0.7563, 0.878], ["H", "2a", 0.4302, 0.7656, 0.3382], ["H", "2a", 0.4358, 0.6136, 0.6269], ["H", "2a", 0.4751, 0.4421, 0.9201], ["O", "2a", 0.3979, 0.7228, 0.5661], ["N", "2a", 0.3691, 0.6712, 0.2809], ["N", "2a", 0.4403, 0.5548, 0.7619], ["N", "2a", 0.4998, 0.9036, 0.1581], ["S", "2a", 0.3254, 0.5344, 0.0759]], "relaxed_in": "r²SCAN+rVV10", "starting_structure": "a measured one from the Crystallography Open Database"}, "ground_state": {"method": "r²SCAN+rVV10", "program": "dft", "energy_above_hull_meV_per_atom": 206, "magnetic_order": "none"}, "notes_on_the_results": {"notes": ["Holes, whose edge lies at Γ: 15.0 mₑ along b, 27.8 normal to the bc plane and 250 along c, with a harmonic mean of 28.2. Their density-of-states mass, with all bands and valleys, is 19.6 mₑ. Two bands meet at the edge, to within 5 meV."], "on_the_method": {"known_error": "We have no test on crystals of molecules or on bands as narrow as its electrons' and holes', whose masses depend strongly on the functional, and whose real carriers often hop as small polarons."}}, "run_times": {"this_property": ["r²SCAN+rVV10 single point with band energies, 6 runs (62 atoms, 24 k-points): from 16 s (bands at 1 k-point) to 90 s (bands at 171 k-points) on 16 vCPUs, summing to 5.4 min.", "BoltzTraP2, band interpolation and Boltzmann transport (62 atoms, 6 bands, 216 irreducible k-points): 3 s on 4 vCPUs (AMD EPYC).", "Together these used 86 vCPU-minutes."]}}